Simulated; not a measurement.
{"formula": "LaTa3O9", "space_group": "P2_1/m", "property": "phonon spectrum", "method": {"name": "harmonic phonons by finite displacements in r²SCAN", "program": "Our DFT code for the forces and phonopy 4.13 for the interpolation, with our own scripts for the force constants and sums", "known_error": "In our tests of r²SCAN, 11 of 136 crystals with a measured structure had an imaginary mode, and in 7 crystals whose lowest mode was at 20i to 73i cm⁻¹, VASP's lay within 9 cm⁻¹ of it."}, "notes": ["The force constants are from frozen waves at 8 distinct wavevectors, on a superlattice that is at least 10 Å across.", "The LO–TO splitting is from Born charges and ε∞ found by perturbation theory in our DFT code with r²SCAN.", "The zone's boundary is listed only where a wave doubles the cell.", "The dispersion's lines are in the reciprocal axes of the conventional cell, and run from Γ up to the wave that doubles the primitive cell. A point with * is interpolated, which is least sure for the lowest branches, and can make a real mode imaginary. At ζ = 0 the longitudinal modes have their shift for that direction.", "A negative frequency is an imaginary one.", "Wavevectors q are in the reciprocal axes of the conventional cell.", "The values leave out spin–orbit coupling.", "The remaining notes are on the crystal's structure and ground state.", "In a wide-gap oxide of Ti, V, Nb, Ta, Mo or W, the gap in r²SCAN is typically 0 to 15% below the measured edge of absorption, by our tests."], "caution": "Some of these results are doubtful; see the notes after them.", "values": {"has_imaginary_modes": true, "most_imaginary_frequency_cm-1": -63, "most_imaginary_at": "Γ", "highest_frequency_cm-1": 964, "optical_frequencies_at_gamma_cm-1": [-63, 64, 72, 80, 87, 102, 115, 121, 130, 132, 139, 143, 151, 163, 166, 166, 174, 176, 188, 195, 198, 200, 202, 218, 233, 237, 241, 249, 251, 270, 283, 301, 302, 315, 316, 321, 322, 324, 331, 337, 337, 341, 354, 359, 368, 372, 386, 386, 408, 408, 420, 444, 446, 448, 457, 466, 471, 478, 480, 536, 546, 574, 579, 584, 611, 625, 633, 660, 675, 693, 822, 874, 879, 941, 963], "frequencies_at_zone_boundary_cm-1": {"q = (0, 0, 1/2)": [-59, 43, 61, 67, 71, 78, 81, 91, 103, 114, 116, 119, 123, 128, 131, 152, 161, 168, 169, 173, 184, 187, 192, 210, 211, 214, 228, 230, 239, 245, 267, 268, 276, 286, 295, 308, 311, 324, 333, 333, 334, 337, 339, 345, 351, 355, 356, 360, 369, 377, 400, 408, 426, 437, 443, 446, 460, 460, 469, 477, 485, 517, 533, 572, 575, 579, 606, 615, 635, 643, 679, 685, 691, 859, 897, 909, 940, 961], "q = (1/2, 0, 0)": [-57, 58, 68, 71, 75, 82, 91, 94, 104, 110, 110, 116, 117, 117, 144, 145, 157, 168, 183, 183, 188, 196, 200, 205, 207, 218, 219, 225, 235, 250, 256, 269, 275, 282, 285, 289, 317, 319, 328, 329, 341, 344, 345, 348, 354, 360, 366, 370, 374, 381, 391, 405, 428, 436, 440, 444, 450, 473, 480, 483, 490, 499, 528, 562, 576, 578, 582, 589, 626, 641, 681, 687, 790, 842, 872, 892, 947, 959], "q = (1/2, 0, 1/2)": [-57, 64, 66, 66, 73, 76, 77, 90, 103, 104, 107, 129, 140, 143, 144, 150, 155, 160, 177, 180, 185, 190, 193, 204, 208, 219, 225, 235, 244, 245, 250, 258, 267, 273, 284, 298, 315, 325, 330, 332, 333, 337, 341, 345, 348, 355, 363, 363, 372, 378, 397, 397, 410, 429, 439, 454, 460, 462, 482, 483, 492, 495, 530, 567, 574, 579, 591, 592, 621, 646, 677, 690, 798, 819, 878, 882, 948, 962], "q = (0, 1/2, 0)": [49, 49, 61, 61, 86, 86, 116, 116, 127, 127, 140, 140, 147, 147, 163, 163, 170, 170, 175, 175, 180, 180, 192, 192, 211, 211, 229, 229, 231, 231, 260, 260, 275, 275, 293, 293, 305, 305, 308, 308, 325, 325, 360, 360, 371, 371, 373, 373, 380, 380, 415, 415, 424, 424, 434, 434, 454, 454, 469, 469, 517, 517, 576, 576, 593, 593, 604, 604, 653, 653, 672, 672, 842, 842, 861, 861, 951, 951], "q = (0, 1/2, 1/2)": [67, 67, 79, 79, 99, 99, 103, 103, 117, 117, 137, 137, 149, 149, 159, 159, 166, 166, 172, 172, 181, 181, 189, 189, 222, 222, 228, 228, 241, 241, 258, 258, 283, 283, 295, 295, 311, 311, 321, 321, 330, 330, 336, 336, 345, 345, 378, 378, 398, 398, 415, 415, 420, 420, 445, 445, 462, 462, 472, 472, 520, 520, 574, 574, 586, 586, 604, 604, 658, 658, 672, 672, 808, 808, 894, 894, 948, 948], "q = (1/2, 1/2, 0)": [72, 72, 81, 81, 88, 88, 108, 108, 112, 112, 125, 125, 142, 142, 159, 159, 167, 167, 176, 176, 186, 186, 202, 202, 216, 216, 233, 233, 242, 242, 261, 261, 287, 287, 298, 298, 301, 301, 323, 323, 333, 333, 348, 348, 370, 370, 381, 381, 385, 385, 409, 409, 415, 415, 428, 428, 465, 465, 471, 471, 534, 534, 570, 570, 586, 586, 602, 602, 633, 633, 672, 672, 834, 834, 871, 871, 951, 951], "q = (1/2, 1/2, 1/2)": [73, 73, 74, 74, 87, 87, 103, 103, 127, 127, 134, 134, 140, 140, 152, 152, 175, 175, 179, 179, 187, 187, 203, 203, 208, 208, 232, 232, 253, 253, 262, 262, 274, 274, 283, 283, 316, 316, 326, 326, 329, 329, 342, 342, 368, 368, 372, 372, 388, 388, 396, 396, 418, 418, 434, 434, 458, 458, 478, 478, 528, 528, 576, 576, 590, 590, 599, 599, 639, 639, 668, 668, 845, 845, 850, 850, 954, 954]}, "dispersion_cm-1": {"(ζ, 0, 0)": {"ζ = 0": [-63, 0, 0, 0, 64, 72, 80, 87, 103, 115, 121, 130, 132, 139, 143, 151, 163, 166, 170, 176, 188, 195, 198, 200, 202, 209, 220, 235, 237, 241, 249, 269, 270, 283, 302, 302, 316, 321, 322, 324, 331, 334, 337, 341, 354, 359, 368, 369, 385, 386, 407, 408, 419, 429, 444, 446, 448, 457, 466, 478, 480, 498, 536, 562, 574, 579, 584, 611, 633, 660, 675, 693, 743, 874, 879, 893, 941, 963], "ζ = 1/4*": [-58, 46, 53, 69, 72, 78, 81, 89, 97, 106, 114, 121, 126, 128, 131, 154, 163, 167, 183, 183, 189, 192, 194, 205, 205, 211, 221, 225, 242, 248, 250, 263, 280, 284, 295, 296, 309, 314, 329, 335, 337, 343, 345, 347, 349, 351, 366, 375, 376, 381, 398, 406, 425, 434, 440, 446, 446, 467, 474, 480, 484, 500, 533, 565, 569, 576, 582, 612, 620, 650, 679, 690, 769, 866, 871, 886, 946, 962], "ζ = 1/2": [-57, 58, 68, 71, 75, 82, 91, 94, 104, 110, 110, 116, 117, 117, 144, 145, 157, 168, 183, 183, 188, 196, 200, 205, 207, 218, 219, 225, 235, 250, 256, 269, 275, 282, 285, 289, 317, 319, 328, 329, 341, 344, 345, 348, 354, 360, 366, 370, 374, 381, 391, 405, 428, 436, 440, 444, 450, 473, 480, 483, 490, 499, 528, 562, 576, 578, 582, 589, 626, 641, 681, 687, 790, 842, 872, 892, 947, 959]}, "(0, ζ, 0)": {"ζ = 0": [-10, 0, 0, 0, 64, 72, 80, 88, 102, 121, 122, 130, 139, 143, 151, 163, 166, 166, 174, 175, 188, 192, 195, 200, 202, 218, 222, 233, 241, 249, 251, 270, 283, 284, 301, 302, 315, 317, 321, 322, 329, 337, 337, 341, 354, 359, 368, 372, 386, 386, 407, 408, 411, 420, 444, 446, 448, 466, 471, 476, 478, 517, 536, 546, 579, 583, 611, 625, 633, 660, 674, 693, 819, 822, 874, 882, 941, 963], "ζ = 1/4*": [29, 34, 60, 70, 81, 82, 85, 95, 121, 124, 128, 129, 138, 151, 154, 159, 168, 169, 172, 173, 181, 191, 194, 202, 210, 211, 228, 229, 234, 239, 263, 269, 272, 275, 297, 301, 309, 311, 314, 315, 326, 337, 349, 351, 354, 363, 375, 377, 383, 392, 404, 405, 422, 424, 438, 440, 453, 459, 468, 475, 492, 536, 541, 557, 585, 587, 609, 624, 633, 660, 672, 687, 828, 829, 869, 876, 942, 961], "ζ = 1/2": [49, 49, 61, 61, 86, 86, 116, 116, 127, 127, 140, 140, 147, 147, 163, 163, 170, 170, 175, 175, 180, 180, 192, 192, 211, 211, 229, 229, 231, 231, 260, 260, 275, 275, 293, 293, 305, 305, 308, 308, 325, 325, 360, 360, 371, 371, 373, 373, 380, 380, 415, 415, 424, 424, 434, 434, 454, 454, 469, 469, 517, 517, 576, 576, 593, 593, 604, 604, 653, 653, 672, 672, 842, 842, 861, 861, 951, 951]}, "(0, 0, ζ)": {"ζ = 0": [-63, 0, 0, 0, 64, 72, 80, 87, 106, 115, 121, 132, 133, 139, 143, 152, 163, 166, 169, 176, 185, 188, 198, 200, 202, 211, 227, 237, 241, 249, 251, 270, 283, 288, 302, 303, 316, 316, 321, 324, 331, 336, 337, 341, 351, 354, 359, 368, 378, 386, 400, 407, 408, 432, 446, 448, 453, 457, 466, 478, 480, 517, 536, 574, 579, 584, 599, 611, 633, 660, 675, 677, 693, 874, 879, 909, 941, 963], "ζ = 1/4*": [-60, 28, 36, 52, 70, 79, 81, 82, 98, 114, 117, 130, 131, 137, 139, 150, 158, 164, 170, 180, 182, 190, 191, 206, 211, 220, 221, 231, 237, 248, 265, 272, 274, 286, 294, 308, 314, 323, 324, 327, 333, 335, 342, 348, 349, 355, 356, 363, 373, 383, 400, 408, 417, 439, 441, 446, 457, 464, 464, 477, 480, 517, 535, 575, 577, 579, 602, 614, 634, 651, 677, 682, 692, 864, 891, 909, 940, 962], "ζ = 1/2": [-59, 43, 61, 67, 71, 78, 81, 91, 103, 114, 116, 119, 123, 128, 131, 152, 161, 168, 169, 173, 184, 187, 192, 210, 211, 214, 228, 230, 239, 245, 267, 268, 276, 286, 295, 308, 311, 324, 333, 333, 334, 337, 339, 345, 351, 355, 356, 360, 369, 377, 400, 408, 426, 437, 443, 446, 460, 460, 469, 477, 485, 517, 533, 572, 575, 579, 606, 615, 635, 643, 679, 685, 691, 859, 897, 909, 940, 961]}}, "density_of_states": {"bin_width_cm-1": 50, "percent_of_modes": [1, 9, 9, 11, 9, 7, 10, 9, 7, 6, 3, 5, 3, 4, 0, 1, 1, 3, 1, 2], "percent_imaginary": 0.2}, "mean_frequency_cm-1": null, "zero_point_energy_meV_per_atom": null, "vibrational_entropy_J_per_K_mol_atoms": null, "isochoric_heat_capacity_J_per_K_mol_atoms": null}, "structure": {"cell": {"a": 5.489, "b": 7.6, "c": 8.212, "beta": 92.32}, "sites": [["La", "2e", 0.0332, 0.25, 0.4348], ["Ta", "2a", 0, 0, 0], ["Ta", "4f", 0.4751, 0.0068, 0.6999], ["O", "2e", 0.0785, 0.25, 0.9875], ["O", "2e", 0.3637, 0.25, 0.6641], ["O", "2e", 0.449, 0.25, 0.3121], ["O", "4f", 0.1595, 0.5504, 0.7888], ["O", "4f", 0.27, 0.535, 0.4682], ["O", "4f", 0.3126, 0.5449, 0.1237]], "relaxed_in": "r²SCAN", "starting_structure": "a calculated one from the Alexandria database"}, "ground_state": {"method": "r²SCAN", "program": "our DFT code", "energy_above_hull_meV_per_atom": 0, "magnetic_order": "none"}, "notes_on_the_results": {"notes": ["There are imaginary modes at 4 of the 8 wavevectors that were calculated. The lowest calculated mode is 63i cm⁻¹ at Γ. It has 88% of its kinetic energy on Ta, and moves the atoms mostly along b. Ta moves furthest. So the crystal would distort at 0 K, unless zero-point motion prevents it. Heat can make such a structure stable, which harmonic phonons can't show.", "The optical frequencies at Γ are without the shift of the longitudinal modes, which takes none above the highest.", "The sums over the modes don't count as values, since they need every mode to be real. With every imaginary mode, which is 0.2% of all, taken as a real one of the same size, the sums over the zone give a mean frequency of 357 cm⁻¹, a zero-point energy of 66.4 meV per atom, and at 298 K an entropy of 20.4 and a heat capacity of 19.1 J/(K·mol of atoms)."]}, "run_times": {"this_property": ["Our DFT code, r²SCAN single point, 47 runs (26 atoms, 32 k-points): 25 to 40 s each on 4 vCPUs (AMD EPYC), summing to 28 min.", "Our DFT code, r²SCAN single point, 149 runs (52 atoms, 16 k-points): 15 to 49 s each on 16 vCPUs, summing to 62 min.", "Our DFT code, r²SCAN DFPT permittivity and Born charges with their ground state (26 atoms, 24 k-points, further k-points of its own for the field's response): 41 s on 16 vCPUs (AMD EPYC).", "phonopy, phonon spectrum and thermal properties from given force constants (26 atoms): 20 s on 4 vCPUs (Intel Xeon).", "phonopy, phonon density of states from given force constants (26 atoms): 6 s on 4 vCPUs (Intel Xeon).", "phonopy, phonon dispersion from given force constants (26 atoms): 2 s on 4 vCPUs (Intel Xeon).", "Together these used 19 vCPU-hours."]}}